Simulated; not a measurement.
{"formula": "FrSeH", "space_group": "I4/m", "property": "electric field gradients and quadrupole couplings", "method": {"name": "r²SCAN+rVV10", "program": "dft", "known_error": "In our tests on 74 crystals, 83 quadrupole couplings of various elements lay typically 10% from the measured ones, and within 25% four times in five, though small ones can be far off."}, "notes": ["The gradients are for atoms at rest. Vzz is the tensor's principal value of largest size. A coupling is the size of eQVzz/h, for the isotope's tabulated quadrupole moment Q (Stone, IAEA, INDC(NDS)-0833, 2021). A site's number counts its element's sites in the structure's order.", "We haven't compared a gradient at Fr1 and Fr2 with measurement, so the known error doesn't cover it.", "Our tests had no ²H.", "The values leave out spin–orbit coupling.", "The remaining notes are on the crystal's structure and ground state.", "Nearly all the compounds of Fr from which the hull is built are copies of like elements' compounds, so a missing competing phase is likelier than usual.", "The gap in r²SCAN+rVV10 is typically 20 to 30% too narrow, by our tests.", "With spin–orbit coupling a gap in r²SCAN+rVV10 is usually too narrow, so it needn't be nearer the real one than the gap without."], "structure": {"cell": {"a": 8.568, "c": 9.547}, "sites": [["Fr", "4d", 0, 0.5, 0.25], ["Fr", "4e", 0, 0, 0.2408], ["H", "8h", 0.2542, 0.4199, 0], ["Se", "8h", 0.247, 0.7475, 0]], "relaxed_in": "r²SCAN+rVV10", "starting_structure": "a guess, made by putting other elements into another crystal's structure, with its cell estimated from like compounds, by learned potentials and a fit to DFT's volumes"}, "values": {"sites": {"Fr1": {"Vzz_1e21_V_per_m2": -4.95, "asymmetry": 0.0}, "Fr2": {"Vzz_1e21_V_per_m2": -4.39, "asymmetry": 0.0}, "H": {"Vzz_1e21_V_per_m2": 1.57, "asymmetry": 0.0, "Vzz_axis": "at right angles to c (towards a neighbouring Se)", "isotope": "2H", "quadrupole_coupling_size_MHz": 0.108, "highest_NQR_line_MHz": 0.081}, "Se": {"Vzz_1e21_V_per_m2": 40.7, "asymmetry": 0.07}}}, "ground_state": {"method": "r²SCAN+rVV10", "program": "dft", "energy_above_hull_meV_per_atom": 0, "magnetic_order": "none"}, "notes_on_the_results": {"notes": ["Among the atoms of H, Vzz lies along 2 different directions."]}, "run_times": {"this_property": ["r²SCAN+rVV10 single point with electric field gradients (12 atoms, 108 k-points): 41 s on 4 vCPUs (Intel Xeon)."]}}